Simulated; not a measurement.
{"formula": "YbBi2O4Cl", "space_group": "P4/mmm", "property": "infrared spectrum", "method": {"name": "r²SCAN, from the harmonic vibrations at Γ and the Born charges, with those charges from Berry phases, and with the electronic permittivity in HSE06", "program": "dft", "known_error": "In our tests of r²SCAN on 200 measured infrared and Raman lines of 41 crystals, half of the frequencies were within 1.6% and nine in ten within 7%, soft ones worst, but no intensity was compared with a measurement; none of those tests was on a magnet."}, "notes": ["By symmetry, the optical modes are 2A1g + B1g + 3Eg, seen in Raman spectra alone; 3A2u + 4Eu, seen in infrared spectra alone; and B2u, seen in neither.", "Only a few kinds of bond are examined in naming a mode's motion, so it may also stretch others.", "The magnetic order has less symmetry than the atoms, and the modes are averaged over its domains, so any splitting that it causes is left out.", "The lines are at their harmonic, transverse frequencies. Stability away from Γ wasn't calculated. Intensities are areas, averaged over directions and for a mole of the formula as it's written. A relative one has the largest as 100, and is null where symmetry forbids the line. Brackets give the direction of the field that is absorbed. Only the main shares of the kinetic energy are given.", "The values leave out spin–orbit coupling.", "The remaining notes are on the crystal's structure and ground state.", "r²SCAN binds trivalent Yb too weakly, by about 0.6 eV for each Yb atom beyond its usual error, and divalent YbCl₂ by 0.4, in our tests against measurement. It also puts Yb's filled 4f levels too high, which narrows the gap of a compound of divalent Yb or closes it.", "Beside the open 4f shell of trivalent Ce, Eu or Yb, the gap in r²SCAN usually opens at the 4f levels, and was 4 to 8 times too narrow in our tests on five oxides.", "With spin–orbit coupling a gap in r²SCAN is usually too narrow, so it needn't be nearer the real one than the gap without.", "r²SCAN can choose the wrong magnetic order, or give one to a crystal that really has none."], "caution": "Some of these results are doubtful; see the notes after them.", "structure": {"cell": {"a": 3.835, "c": 8.955}, "sites": [["Yb", "1a", 0, 0, 0], ["Bi", "2h", 0.5, 0.5, 0.2762], ["O", "4i", 0, 0.5, 0.1511], ["Cl", "1b", 0, 0, 0.5]], "relaxed_in": "r²SCAN", "starting_structure": "a measured one from the Crystallography Open Database"}, "values": {"infrared_active_lines": 7, "strongest_line_cm-1": 285, "its_intensity_km_per_mol": 3786, "total_intensity_km_per_mol": 6326, "highest_polar_longitudinal_frequency_cm-1": 560, "lines": [{"frequency_cm-1": 58, "symmetry": "Eg", "relative_intensity": null, "raman_active": true, "kinetic_energy": "Bi 95%"}, {"frequency_cm-1": 99, "symmetry": "Eu (⊥ c)", "relative_intensity": 14, "raman_active": false, "kinetic_energy": "Cl 78%, Bi 17%"}, {"frequency_cm-1": 108, "symmetry": "A2u (∥ c)", "relative_intensity": 7, "raman_active": false, "kinetic_energy": "Cl 85%"}, {"frequency_cm-1": 109, "symmetry": "Eu (⊥ c)", "relative_intensity": 0, "raman_active": false, "kinetic_energy": "Yb 65%, Bi 19%, Cl 16%"}, {"frequency_cm-1": 127, "symmetry": "A1g", "relative_intensity": null, "raman_active": true, "kinetic_energy": "Bi 96%"}, {"frequency_cm-1": 190, "symmetry": "A2u (∥ c)", "relative_intensity": 0, "raman_active": false, "kinetic_energy": "Yb 59%, Bi 34%"}, {"frequency_cm-1": 280, "symmetry": "Eg", "relative_intensity": null, "raman_active": true, "kinetic_energy": "O 96%", "motion": "stretches Bi–O and Yb–O"}, {"frequency_cm-1": 285, "symmetry": "Eu (⊥ c)", "relative_intensity": 100, "raman_active": false, "kinetic_energy": "O 90%", "motion": "stretches Yb–O"}, {"frequency_cm-1": 320, "symmetry": "B2u", "relative_intensity": null, "raman_active": false, "kinetic_energy": "O 100%", "motion": "stretches Yb–O and Bi–O"}, {"frequency_cm-1": 432, "symmetry": "A2u (∥ c)", "relative_intensity": 27, "raman_active": false, "kinetic_energy": "O 90%", "motion": "stretches Yb–O and Bi–O"}, {"frequency_cm-1": 436, "symmetry": "B1g", "relative_intensity": null, "raman_active": true, "kinetic_energy": "O 100%", "motion": "stretches Yb–O and Bi–O"}, {"frequency_cm-1": 471, "symmetry": "Eg", "relative_intensity": null, "raman_active": true, "kinetic_energy": "O 100%", "motion": "stretches Bi–O and Yb–O"}, {"frequency_cm-1": 477, "symmetry": "Eu (⊥ c)", "relative_intensity": 19, "raman_active": false, "kinetic_energy": "O 100%", "motion": "stretches Bi–O"}, {"frequency_cm-1": 552, "symmetry": "A1g", "relative_intensity": null, "raman_active": true, "kinetic_energy": "O 96%", "motion": "stretches Yb–O and Bi–O"}]}, "ground_state": {"method": "r²SCAN", "program": "dft", "energy_above_hull_meV_per_atom": 0, "magnetic_order": "antiferromagnetic"}, "notes_on_the_results": {"notes": ["The field's k-mesh was a little too coarse. So HSE06's response is corrected by half of the change that PBEsol+U shows from that mesh to a converged one, since HSE06's electronic permittivity changed by about that share in our tests. Uncorrected, the mean electronic permittivity is 4.86. In our tests HSE06's electronic permittivity was 5% below the measured one in MnO, and 7 to 25% below PBEsol+U's in four oxides.", "The Born charges, as means over directions and each element's atoms, are 3.76 for Yb, 4.23 for Bi, −2.58 for O and −1.90 for Cl. A line's dipole needn't follow from the mean Born charges, since their principal values run from 2.87 to 4.90 for Bi and from −3.62 to −2.03 for O."]}, "run_times": {"this_property": ["r²SCAN finite-difference Γ-point phonons with their ground state (16 atoms, 84 k-points, spin-polarised): 6.6 min on 16 vCPUs (AMD EPYC).", "r²SCAN single point with Berry-phase polarisation, 14 runs (16 atoms, 250 k-points, spin-polarised): 63 s to 5.4 min each on 16 vCPUs, summing to 53 min.", "HSE06 single point (16 atoms, 36 k-points, spin-polarised): 5.9 min on 16 vCPUs (Intel Xeon).", "HSE06 DFPT permittivity and Born charges with their ground state (16 atoms, 36 k-points, spin-polarised): 50 min on 32 vCPUs (Intel Xeon).", "PBEsol+U single point, 5 runs (16 atoms, spin-polarised): from 19 s (24 k-points, light settings) to 85 s (160 k-points) on 4 vCPUs, summing to 3.1 min.", "PBEsol+U search for the lowest filling of the orbitals, 2 runs (16 atoms, 8 k-points, spin-polarised, light settings): 14 to 23 s each on 4 vCPUs.", "PBEsol+U single point with band energies, 2 runs (16 atoms, 160 k-points, spin-polarised): 22 s (bands at 24 k-points) and 39 s (bands at 64 k-points) on 16 vCPUs (Intel Xeon).", "PBEsol+U DFPT permittivity and Born charges with their ground state, 2 runs (16 atoms, spin-polarised): 2.9 min (36 k-points) and 5.2 min (84 k-points, 504-point k-mesh for the field's response in a reduced basis) on 16 vCPUs (Intel Xeon).", "Together these used 47 vCPU-hours."]}}